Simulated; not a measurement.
{"formula": "BiPt2Se3", "space_group": "P-3m1", "property": "band gap", "method": {"name": "HSE06, without phonons or spin–orbit coupling, but for the values that name the coupling", "program": "dft", "known_error": "In our tests HSE06 closed several narrow gaps, of up to 0.3 eV, and an optical one of 0.75 eV. A zero can also be false where the real crystal has a lower symmetry."}, "notes": ["The calculation keeps the crystal's symmetry, so it could miss a gap that needs orbitals or charges to order, or atoms to pair."], "values": {"band_gap_eV": 0.0, "band_gap_with_spin_orbit_eV": 0.0}, "structure": {"cell": {"a": 7.678, "c": 5.176}, "sites": [["Bi", "2d", "1/3", "2/3", 0.3371], ["Pt", "1a", 0, 0, 0], ["Pt", "3e", 0.5, 0, 0], ["Se", "6i", 0.172, 0.828, 0.7654]], "relaxed_in": "r²SCAN+rVV10", "starting_structure": "a guess, made by putting other elements into a known structure and scaling its cell"}, "ground_state": {"method": "r²SCAN+rVV10", "program": "dft", "energy_above_hull_meV_per_atom": 41, "band_gap_eV": 0.0, "band_gap_with_spin_orbit_eV": 0.0, "magnetic_order": "none"}, "notes_on_the_results": {"notes": ["When HSE06 is made self-consistent with spin–orbit coupling, there is still no gap."]}, "run_times": {"this_property": ["HSE06 single point with band energies (12 atoms, 72 k-points, bands at 8 k-points): 44 s on 16 vCPUs (AMD EPYC).", "HSE06 single point (12 atoms, 72 k-points): 23 s on 16 vCPUs (AMD EPYC).", "r²SCAN+SOC single point with band energies (12 atoms, 144 k-points, with a search for the band edges over many further k-points): 15 s on 16 vCPUs (AMD EPYC).", "HSE06+SOC single point with band energies (12 atoms, 72 k-points, bands at 3 k-points): 9.7 min on 32 vCPUs (Intel Xeon).", "r²SCAN single point (12 atoms, 36 k-points): 11 s on 4 vCPUs (Intel Xeon).", "r²SCAN single point (12 atoms, 480 k-points): 18 s on 16 vCPUs (Intel Xeon).", "r²SCAN single point with band energies (12 atoms, 200 k-points, bands at 132 k-points): 20 s on 16 vCPUs (Intel Xeon).", "Together these used 5.7 vCPU-hours."]}}